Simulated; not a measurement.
{"material": "amorphous Zr₀.₈La₀.₂O₁.₉ on GaN", "family": "amorphous insulators on GaN and silicon carbide", "design": {"channel": "GaN", "host": "Zr", "guest": "La", "share": 0.2, "nitrogen": 0}, "what": "one cell of amorphous Zr₀.₈La₀.₂O₁.₉", "formula": "La6Zr24O57", "method": "Quenched from the melt with the learned potential PET-MAD, which also gave the vibrations, and relaxed with its cell in r²SCAN (our DFT code). The gap with vibrations is from one snapshot, so its difference from the gap at rest is noisy. A gap is at Γ. It passes over one filled level for every 20 anions, and up to as many empty ones that are spread over fewer than ten atoms. The optical permittivity is from r²SCAN in VASP.", "check_against_measurements": {"summary": "Barriers for holes were compared with 18 photoemission values from three groups, mostly of simple oxides on GaN. A change of insulator within one group's values was 0.63 eV off, against 1.03 eV for predicting no change, but among the metal oxides alone it was hardly better than predicting no change. Barriers for electrons failed the same check (1.6 eV off, no better than no change), and oxynitrides, the interface's own dipole and the other properties are unchecked.", "properties": {"barrier for holes": {"bar": "missed, with an error in a change of 0.63 eV, where 0.5 was allowed and predicting no change gives 1.03", "least_change_taken_as_resolved": "0.65 eV"}}, "failed": {"barrier for electrons": "an error in a change of 1.63 eV, against a bar of 0.50 and 1.60 for predicting no change"}}, "known_limit": "Against 12 measured cases on GaN and SiC, ten of this method's conduction edges were within about 0.8 eV, as often high as low. MgO's was about 3 eV too low, and that of an oxide of Al and Ti 1.5 eV too high. So a change in the barrier for electrons between insulators was no better than predicting none.", "caveats": ["By our own rule, a cell is partly crystallised if its cations' strongest Bragg peak is over half a perfect crystal's. Glassy ones have 0.15 to 0.4 of it, and some lie between.", "The hybrid's gaps of these glasses can miss those of real films by about 2 eV either way. Silica's is 9.9 eV against a measured 8.9 (Afanas'ev and Stesmans, 2000), and MgO's barriers on GaN are 2.3 eV for holes and 0.1 for electrons, against a measured 1.2 and 2.8 (Supardan and colleagues, 2019)."], "quench_ps": 14.1, "partly_crystallised": true, "density_g_cm3": 5.474, "optical_permittivity_zz": 4.323, "gap_ev": {"r2scan": 4.366, "hse06": 5.433, "dielectric_dependent_pbe0": 6.022, "dielectric_dependent_pbe0_with_vibrations": 5.67}, "cations": {"La": {"anions_around": 7.667, "median_bond_angstrom": 2.516}, "Zr": {"anions_around": 6.417, "median_bond_angstrom": 2.135}}, "largest_force_left_ev_angstrom": 0.029, "structure_from_learned_potential": {"lattice_angstrom": [[10.588, 0.0, 0.0], [0.0, 10.588, 0.0], [0.0, 0.0, 10.588]], "sites_fractional": [["O", 0.2086, 0.6614, 0.1661], ["O", 0.2103, 0.4985, 0.6828], ["Zr", 0.3013, 0.9994, 0.3688], ["La", 0.6519, 0.1575, 0.9179], ["O", 0.5979, 0.4062, 0.5074], ["Zr", 0.0717, 0.884, 0.1737], ["Zr", 0.9355, 0.4023, 0.8848], ["O", 0.3698, 0.5469, 0.894], ["O", 0.4729, 0.5881, 0.1777], ["O", 0.1328, 0.0046, 0.53], ["O", 0.4678, 0.2348, 0.7867], ["O", 0.9987, 0.7536, 0.0622], ["O", 0.0425, 0.2426, 0.9077], ["O", 0.7544, 0.3625, 0.8968], ["O", 0.2776, 0.7867, 0.9169], ["La", 0.7346, 0.5475, 0.6224], ["O", 0.4802, 0.3347, 0.307], ["O", 0.9493, 0.2084, 0.3153], ["Zr", 0.5793, 0.806, 0.8167], ["Zr", 0.0342, 0.5638, 0.1062], ["Zr", 0.2875, 0.688, 0.3456], ["La", 0.9154, 0.7613, 0.8552], ["O", 0.9394, 0.5104, 0.7282], ["Zr", 0.3607, 0.6606, 0.0397], ["O", 0.2337, 0.9833, 0.1508], ["O", 0.27, 0.3184, 0.1901], ["O", 0.7158, 0.7493, 0.1625], ["O", 0.6702, 0.6556, 0.434], ["Zr", 0.2995, 0.993, 0.9469], ["Zr", 0.4292, 0.2118, 0.1415], ["O", 0.9491, 0.9235, 0.6918], ["Zr", 0.8558, 0.3816, 0.308], ["O", 0.0638, 0.2335, 0.6612], ["O", 0.9554, 0.0269, 0.1576], ["Zr", 0.5337, 0.5182, 0.351], ["Zr", 0.415, 0.0949, 0.6762], ["Zr", 0.0386, 0.0865, 0.7879], ["O", 0.6695, 0.909, 0.3551], ["Zr", 0.8196, 0.0498, 0.2941], ["O", 0.4217, 0.8427, 0.2891], ["O", 0.1136, 0.75, 0.7056], ["O", 0.293, 0.1834, 0.9975], ["O", 0.4445, 0.6668, 0.4548], ["Zr", 0.5443, 0.8238, 0.4824], ["Zr", 0.5697, 0.2266, 0.4451], ["O", 0.1558, 0.6611, 0.4844], ["O", 0.457, 0.1, 0.3066], ["O", 0.5556, 0.3072, 0.0495], ["O", 0.944, 0.5776, 0.2826], ["O", 0.8404, 0.1347, 0.7773], ["La", 0.2682, 0.338, 0.8339], ["O", 0.8701, 0.0642, 0.4953], ["Zr", 0.05, 0.8253, 0.5317], ["Zr", 0.0498, 0.5159, 0.5643], ["O", 0.5195, 0.7728, 0.0058], ["O", 0.6079, 0.1046, 0.5963], ["O", 0.8788, 0.4277, 0.491], ["O", 0.7191, 0.2207, 0.3312], ["O", 0.9524, 0.3815, 0.1332], ["O", 0.1132, 0.3675, 0.4534], ["O", 0.931, 0.8625, 0.3347], ["Zr", 0.2851, 0.3246, 0.3797], ["O", 0.7304, 0.9209, 0.8472], ["O", 0.7036, 0.4839, 0.2492], ["O", 0.9122, 0.685, 0.5361], ["O", 0.1189, 0.4808, 0.9586], ["Zr", 0.8115, 0.7114, 0.3189], ["La", 0.6621, 0.5255, 0.0289], ["La", 0.0936, 0.2009, 0.1234], ["O", 0.4447, 0.729, 0.6936], ["O", 0.1858, 0.1511, 0.3475], ["O", 0.0948, 0.9822, 0.9409], ["O", 0.8822, 0.5653, 0.9831], ["O", 0.4626, 0.9695, 0.816], ["O", 0.471, 0.0292, 0.057], ["O", 0.2444, 0.0865, 0.7733], ["Zr", 0.7744, 0.0071, 0.6546], ["Zr", 0.0422, 0.1696, 0.487], ["O", 0.3216, 0.5045, 0.3682], ["Zr", 0.5789, 0.8969, 0.1658], ["O", 0.6661, 0.8403, 0.6273], ["Zr", 0.2789, 0.6675, 0.7522], ["O", 0.3998, 0.9452, 0.527], ["O", 0.6992, 0.6537, 0.825], ["O", 0.7031, 0.0367, 0.139], ["O", 0.1709, 0.8502, 0.3494], ["O", 0.3753, 0.2175, 0.5216]]}, "structure_after_r2scan": {"lattice_angstrom": [[10.752, -0.073, -0.036], [-0.073, 10.397, -0.22], [-0.036, -0.22, 10.683]], "sites_fractional": [["O", 0.2104, 0.6408, 0.1809], ["O", 0.2131, 0.5022, 0.6969], ["Zr", 0.3103, 0.9931, 0.3363], ["La", 0.6604, 0.1712, 0.924], ["O", 0.609, 0.412, 0.5037], ["Zr", 0.0626, 0.8752, 0.1989], ["Zr", 0.9395, 0.3903, 0.8643], ["O", 0.365, 0.5523, 0.9132], ["O", 0.4824, 0.5761, 0.1739], ["O", 0.086, 0.0248, 0.5815], ["O", 0.4859, 0.2126, 0.7841], ["O", 0.0132, 0.7477, 0.0689], ["O", 0.0448, 0.2346, 0.9082], ["O", 0.7569, 0.3692, 0.8855], ["O", 0.2743, 0.7878, 0.9376], ["La", 0.7404, 0.5667, 0.6214], ["O", 0.4839, 0.3284, 0.3091], ["O", 0.9549, 0.2051, 0.3174], ["Zr", 0.5775, 0.8053, 0.8144], ["Zr", 0.0359, 0.5518, 0.1067], ["Zr", 0.2815, 0.682, 0.3587], ["La", 0.9455, 0.7473, 0.8585], ["O", 0.9413, 0.5288, 0.7352], ["Zr", 0.3648, 0.675, 0.0641], ["O", 0.2131, 0.9866, 0.1582], ["O", 0.2676, 0.2956, 0.2086], ["O", 0.7177, 0.7515, 0.1519], ["O", 0.6746, 0.6647, 0.4318], ["Zr", 0.2928, 0.9936, 0.9272], ["Zr", 0.4296, 0.2135, 0.1369], ["O", 0.9249, 0.9063, 0.7007], ["Zr", 0.858, 0.3831, 0.3073], ["O", 0.0395, 0.278, 0.6713], ["O", 0.9514, 0.0147, 0.1553], ["Zr", 0.5375, 0.523, 0.3476], ["Zr", 0.4125, 0.087, 0.6659], ["Zr", 0.0397, 0.0847, 0.7715], ["O", 0.6651, 0.9124, 0.3415], ["Zr", 0.8201, 0.0511, 0.2926], ["O", 0.4002, 0.8287, 0.2346], ["O", 0.1276, 0.761, 0.7124], ["O", 0.2905, 0.1845, 0.9984], ["O", 0.4543, 0.6917, 0.4309], ["Zr", 0.5592, 0.8454, 0.4804], ["Zr", 0.5776, 0.2286, 0.4426], ["O", 0.1567, 0.6536, 0.4937], ["O", 0.4694, 0.0877, 0.2904], ["O", 0.5456, 0.3197, 0.0487], ["O", 0.945, 0.5826, 0.2803], ["O", 0.8477, 0.1414, 0.7717], ["La", 0.2715, 0.3398, 0.8422], ["O", 0.8538, 0.0799, 0.4975], ["Zr", 0.0509, 0.8231, 0.5485], ["Zr", 0.0541, 0.5106, 0.5771], ["O", 0.5273, 0.7713, 0.0003], ["O", 0.5976, 0.0698, 0.5676], ["O", 0.8892, 0.422, 0.4908], ["O", 0.7238, 0.2274, 0.326], ["O", 0.9568, 0.3728, 0.1416], ["O", 0.1234, 0.3698, 0.4571], ["O", 0.9215, 0.8657, 0.3406], ["Zr", 0.291, 0.3172, 0.3929], ["O", 0.6792, 0.9665, 0.8296], ["O", 0.712, 0.4953, 0.2491], ["O", 0.9219, 0.6816, 0.5457], ["O", 0.1141, 0.4709, 0.9529], ["Zr", 0.8037, 0.7072, 0.3058], ["La", 0.6658, 0.5384, 0.0236], ["La", 0.0897, 0.1897, 0.1179], ["O", 0.4571, 0.6929, 0.7035], ["O", 0.1902, 0.1344, 0.3871], ["O", 0.0979, 0.9781, 0.9121], ["O", 0.8902, 0.5554, 0.9837], ["O", 0.4189, 0.9368, 0.7887], ["O", 0.4663, 0.0295, 0.0418], ["O", 0.2454, 0.1098, 0.7633], ["Zr", 0.7698, 0.009, 0.6562], ["Zr", 0.0294, 0.1879, 0.4969], ["O", 0.3367, 0.502, 0.3849], ["Zr", 0.5745, 0.9058, 0.1537], ["O", 0.6676, 0.8265, 0.6284], ["Zr", 0.2899, 0.6679, 0.77], ["O", 0.3886, 0.9365, 0.5024], ["O", 0.7138, 0.6716, 0.8296], ["O", 0.7029, 0.0433, 0.135], ["O", 0.1667, 0.8528, 0.3695], ["O", 0.3949, 0.2242, 0.5253]]}, "run_times": ["r²SCAN and HSE06 on the channel's crystal in our DFT code (4 atoms): 11 s on 16 vCPUs (Intel Xeon).", "melt, quench and vibrations of the glass with PET-MAD, 6 runs (87 atoms): 1,608 to 2,473 s each on 4 vCPUs (AMD EPYC).", "r²SCAN relaxation of the glass in our DFT code, 6 runs (87 atoms): 138 to 310 s each on 16 vCPUs (AMD EPYC, Intel Xeon).", "levels of the glass in our DFT code, once with HSE06 and twice with dielectric-dependent PBE0, 6 runs (87 atoms): 218 to 367 s each on 16 vCPUs (AMD EPYC, Intel Xeon).", "melt and quench of the insulator on the channel with PET-MAD, 10 runs (293 atoms): 1,177 to 1,541 s each on 16 vCPUs (AMD EPYC).", "r²SCAN relaxation of the stack in our DFT code, 10 runs (383 atoms): 497 to 1,915 s each on 16 vCPUs (Intel Xeon)."]}